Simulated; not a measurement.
{"formula": "LaZr4N6", "space_group": "Cmcm", "property": "orbital make-up of the electronic states", "method": {"name": "r²SCAN, with Löwdin's projections of the states", "program": "our DFT code", "known_error": "In our tests on 61 crystals, our DFT code and VASP agreed within 0.05 eV on a centre and 1 point on a share nine times in ten, but another choice of orbitals often changes a share by 10 to 60% of itself, and typically moves a centre by 0.1 eV, or by 0.3 for an early metal's d and 0.7 for a metal's p."}, "notes": ["Our DFT code projects the states on free atoms' orbitals, made orthogonal by Löwdin's method, and our own script averages over energy, so counts and shares are approximate.", "A shell's centre is the mean energy of the middle 80% of its filled states, over all its element's atoms, and its marks are the means around their 10% and 90% points. Its count includes its share of the bonds, so a formally empty shell has one too.", "What a shell has below the lowest energy that is counted, as in the 2s bands of N, O and F, is left out, so its count can be short.", "Energies are from the Fermi level, and states are counted down to −12 eV. A shell may have gaps between its marks, so its centre is a mean and needn't be a level. Weight in a distant band can pull a mark far out, and the centre too.", "Densities of states are of both spins, and are converged to about 5%, except beside narrow peaks and in dips. Those at the Fermi level are averaged over about 0.1 eV, so beside a steep edge they take in its tail.", "The rest of the states lies in shells that aren't named, such as most elements' outer s, or in no orbital, as between the atoms. Most metals' empty p shells aren't projected on, so their neighbours' counts and shares take in part of that weight.", "The d shell of La is wide enough to take in part of the neighbours' states, so its weight in the filled states and at the Fermi level can be too high.", "The f shell of La is empty in the free atom, so its count is mixed in from other states, and its weight in the filled states and at the Fermi level depends much on the projection."], "structure": {"cell": {"a": 3.254, "b": 10.797, "c": 16.612}, "sites": [["La", "4c", 0, 0.1519, 0.25], ["Zr", "8f", 0, 0.1046, 0.6351], ["Zr", "8f", 0, 0.3693, 0.5469], ["N", "4a", 0, 0, 0], ["N", "4c", 0, 0.8222, 0.25], ["N", "8f", 0, 0.2704, 0.082], ["N", "8f", 0, 0.4672, 0.6539]], "relaxed_in": "r²SCAN", "starting_structure": "a calculated one from the Alexandria database"}, "values": {"filled_shells": {"La 5d": {"electrons_per_atom": 1.4, "centre_eV": -4.08, "lower_mark_eV": -5.5, "upper_mark_eV": -2.3}, "La 4f": {"electrons_per_atom": 0.2, "centre_eV": -3.24, "lower_mark_eV": -4.8, "upper_mark_eV": -1.7}, "Zr 4d": {"electrons_per_atom": 2.1, "centre_eV": -4.55, "lower_mark_eV": -6.0, "upper_mark_eV": -2.1}, "N 2p": {"electrons_per_atom": 4.1, "centre_eV": -4.18, "lower_mark_eV": -5.8, "upper_mark_eV": -2.6}}, "states_at_the_fermi_level_per_eV_per_atom": 0.11, "mean_states_per_eV_per_atom_in_ranges_from_the_fermi_level": {"−1.5 to 0 eV": 0.057, "−0.3 to 0 eV": 0.089, "0 to 0.3 eV": 0.15, "0 to 1.5 eV": 0.3}, "shares_at_the_fermi_level_percent": {"Zr 4d": 70, "N 2p": 15, "La 5d": 8, "La 4f": 3, "the rest": 3}, "states_at_the_fermi_level_per_eV_per_atom_of_its_element": {"La 5d": 0.1, "La 4f": 0.037, "Zr 4d": 0.21, "N 2p": 0.031}}, "ground_state": {"method": "r²SCAN", "program": "our DFT code", "energy_above_hull_meV_per_atom": 0, "magnetic_order": "none"}, "notes_on_the_results": {"notes": ["Within 1.5 eV of the Fermi level the density of states, per eV and atom and averaged over about 0.1 eV, is highest (0.50) at the upper end of that range. Within 1.5 eV of the Fermi level it is lowest (0.028) at the lower end of that range."]}, "run_times": {"this_property": ["Our DFT code, r²SCAN single point with density of states (22 atoms, 363 k-points, 1,764-point k-mesh for the density of states): 94 s on 16 vCPUs (AMD EPYC)."]}}